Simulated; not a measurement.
{"formula": "MgSc2HfN4", "space_group": "P2/m", "property": "relaxed structure and formation energy", "method": {"name": "r²SCAN", "program": "dft", "known_error": "On compounds other than oxides and halides in our tests, it missed measured formation enthalpies by 0.06 eV per atom and volumes by 1.6% on average. Its competing phases and elements may have used one too. Put on one zero, their energies agreed within 0.13 meV per atom in nine of ten, but about one magnetic run in fifty ended in another state."}, "notes": ["A learned potential took the relaxation's first steps, and DFT finished it. No distortion of lower symmetry was looked for, except any that an order of spins or orbitals brings, so the crystal may be unstable against one.", "The values with spin–orbit coupling rest on a further run, with no atom moved. All the others leave it out.", "The hull is built from a list of measured and predicted phases of these elements, in the same method. Most of those were relaxed by a learned potential and then loosely by DFT, which in a few left the potential's cell as it was.", "In our tests the cohesive energies of 22 transition metals missed by 0.4 eV per atom on average, and a compound carries its elements' errors in proportion.", "A label such as Sc1 counts that element's sites, in the structure's order.", "Our list of phases has no other structure of this formula, so none was compared."], "caution": "Some of these results are doubtful; see the notes after them.", "structure": {"cell": {"a": 5.462, "b": 3.182, "c": 5.478, "beta": 109.05}, "sites": [["Mg", "1a", 0, 0, 0], ["Sc", "1f", 0, 0.5, 0.5], ["Sc", "1g", 0.5, 0, 0.5], ["Hf", "1e", 0.5, 0.5, 0], ["N", "2m", 0.2563, 0, 0.754], ["N", "2n", 0.2582, 0.5, 0.2519]], "relaxed_in": "r²SCAN", "before_relaxation": {"source": "a calculated one from the Alexandria database", "space_group": "P2/m", "cell": {"a": 5.489, "b": 3.195, "c": 5.503, "beta": 109.1}, "sites": [["Mg", "1a", 0, 0, 0], ["Sc", "1f", 0, 0.5, 0.5], ["Sc", "1g", 0.5, 0, 0.5], ["Hf", "1e", 0.5, 0.5, 0], ["N", "2m", 0.2567, 0, 0.7541], ["N", "2n", 0.2583, 0.5, 0.2515]]}}, "values": {"formation_energy_eV_per_atom": -1.902, "energy_above_hull_meV_per_atom": 28, "cohesive_energy_eV_per_atom": 6.31, "band_gap_eV": 0.15, "gap_is_direct": true, "least_direct_gap_eV": 0.15, "density_g_per_cm3": 6.44, "volume_Å3_per_atom": 11.25, "magnetic_order": "none", "formation_energy_with_spin_orbit_eV_per_atom": -1.902, "band_gap_with_spin_orbit_eV": 0.15, "least_direct_gap_with_spin_orbit_eV": 0.15, "dimensions_of_bonding": 3, "is_polar": false, "nearest_neighbours_Å": {"Hf–N": 2.2, "Sc–N": 2.22, "Mg–N": 2.24}, "neighbours": {"Mg": "6 N (2 at 2.24 and 4 at 2.27 Å) [MgN₆ octahedron]", "Sc1": "6 N (2 at 2.26 and 4 at 2.27 Å), 6 Sc (4 at 3.16 and 2 at 3.18 Å), 4 Mg at 3.17 Å and 2 Hf at 3.17 Å [ScN₆ octahedron]", "Sc2": "6 N at 2.22 Å, 6 Sc (4 at 3.16 and 2 at 3.18 Å), 4 Hf at 3.17 Å and 2 Mg at 3.17 Å [ScN₆ octahedron]", "Hf": "6 N (2 at 2.20 and 4 at 2.22 Å), 4 Mg at 3.16 Å, 6 Sc at 3.17 Å and 2 Hf at 3.18 Å [HfN₆ octahedron]", "N1": "3 Sc (1 at 2.22 and 2 at 2.27 Å), 2 Hf at 2.22 Å and 1 Mg at 2.24 Å", "N2": "1 Hf at 2.20 Å, 3 Sc (2 at 2.22 and 1 at 2.26 Å) and 2 Mg at 2.27 Å"}, "shortest_distances_of_other_pairs_Å": {"Mg–Mg": 3.18}, "lowest_mixture_of_other_formulas": [{"formula": "ScN", "space_group": "Fm-3m", "share_of_atoms": 0.5, "formation_energy_eV_per_atom": -2.18, "structure_is_from": "the Materials Project"}, {"formula": "MgHfN2", "space_group": "I4_1/amd", "share_of_atoms": 0.5, "formation_energy_eV_per_atom": -1.68, "structure_is_by_analogy": true}], "energy_above_that_mixture_meV_per_atom": 28}, "notes_on_the_results": {"notes": ["With a gap as narrow as this crystal's, r²SCAN can put the wrong valley lowest, as it does in Ge.", "Through its 6 N, Mg shares edges with 2 Mg, 6 Sc and 4 Hf, and corners with 6 Sc. Through its 6 N, Sc1 shares edges with 4 Mg, 6 Sc and 2 Hf, and corners with 6 Hf. Through its 6 N, Sc2 shares edges with 2 Mg, 6 Sc and 4 Hf, and corners with 6 Mg. Through its 6 N, Hf shares edges with 4 Mg, 6 Sc and 2 Hf, and corners with 6 Sc.", "The formation energy is relative to hcp Mg, hcp Sc (ferromagnetic in r²SCAN, unlike the real metal; the moments lower that metal by about 40 meV per Sc atom), hcp Hf and N₂ molecules.", "No moments survive from a start with parallel spins.", "The band gap is direct, at Γ.", "Spin–orbit coupling changes the gap by at most a third, and on average narrows the direct gaps by under a third of the least one, so the bands are taken not to be inverted by it.", "In r²SCAN, a gap as narrow as this crystal's is often half the real one, or less."]}, "run_times": {"relaxation_and_ground_state": ["The learned potential PET-MAD, first guess at the structure, which DFT may not use (8 atoms): 10 s on 4 vCPUs (AMD EPYC).", "r²SCAN single point, 6 runs (8 atoms): from 7 s (120 k-points, light settings) to 14 s (420 k-points) on 4 vCPUs (AMD EPYC), summing to 62 s.", "r²SCAN relaxation (8 atoms, 224 k-points, 5 steps): 8 s on 16 vCPUs (AMD EPYC).", "r²SCAN single point with band energies (8 atoms, 250 k-points, bands at 326 k-points): 10 s on 16 vCPUs (AMD EPYC).", "r²SCAN single point with band energies (8 atoms, 250 k-points, bands at 20 k-points): 12 s on 4 vCPUs (AMD EPYC).", "r²SCAN+SOC single point with band energies, 2 runs (8 atoms, 120 k-points): 8 s (bands at 12 k-points) and 10 s (with a search for the band edges over many further k-points) on 16 vCPUs (AMD EPYC).", "Together these used 15 vCPU-minutes."]}}